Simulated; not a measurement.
{"formula": "C9H7FN2O", "space_group": "P2_12_12_1", "property": "effective masses", "method": {"name": "r²SCAN+rVV10 without spin–orbit coupling or phonons, as the bare bands' conductivity masses, averaged over each edge's carriers at 300 K", "program": "The DFT code and BoltzTraP2 26.3.1"}, "notes": ["A carrier's mass is the harmonic mean over directions.", "The distance to the next band is the least at one k-point, among the states within 0.1 eV of the edge.", "A density-of-states mass gives the effective density of states at 300 K, and can lie under the conductivity mass where a band isn't parabolic.", "Values are capped at 50 mₑ. A heavier mass is only rough, and the interpolation's noise can make it far too light.", "Coordinates of k are in the reciprocal axes of the conventional cell.", "The remaining notes are on the crystal's structure and ground state.", "In a crystal of molecules, the gap in r²SCAN+rVV10 was typically 35 to 45% narrower than by G₀W₀ in our tests."], "values": {"electron_mass_mₑ": 11, "electron_masses_by_direction_mₑ": {"along a": 4.5, "along b": 21, "along c": "over 50"}, "electron_density_of_states_mass_mₑ": 9.8, "effective_density_of_conduction_states_at_300_K_per_cm3": 7.7e+20, "conduction_bottom_at": "zone-boundary point k = (0.5, 0, 0)", "distance_to_the_next_conduction_band_eV": 0.0, "hole_mass_mₑ": 3.8, "hole_masses_by_direction_mₑ": {"along a": 1.3, "along b": 36, "along c": "over 50"}, "hole_density_of_states_mass_mₑ": 7.4, "effective_density_of_valence_states_at_300_K_per_cm3": 5e+20, "valence_top_at": "Γ", "distance_to_the_next_valence_band_eV": 0.0}, "structure": {"cell": {"a": 3.658, "b": 10.49, "c": 19.12}, "sites": [["C", "4a", -0.0408, 0.0739, 0.1071], ["C", "4a", 0.0166, 0.4834, 0.0628], ["C", "4a", 0.0759, 0.6929, 0.4227], ["C", "4a", 0.0627, 0.6142, 0.0572], ["C", "4a", 0.0836, 0.2776, 0.1258], ["C", "4a", 0.1305, 0.4152, 0.1218], ["C", "4a", 0.1667, 0.3847, 0.6732], ["C", "4a", 0.2207, 0.6764, 0.1133], ["C", "4a", 0.2066, 0.5164, 0.6772], ["H", "4a", 0.0263, 0.1662, 0.4886], ["H", "4a", 0.1239, 0.4809, 0.4107], ["H", "4a", 0.115, 0.9329, 0.4797], ["H", "4a", 0.043, 0.3328, 0.716], ["H", "4a", 0.127, 0.6679, 0.7299], ["H", "4a", 0.2049, 0.7152, 0.4718], ["H", "4a", 0.2175, 0.0218, 0.2027], ["O", "4a", 0.0831, 0.5747, 0.7357], ["N", "4a", 0.1278, 0.0899, 0.169], ["N", "4a", 0.2067, 0.2127, 0.1815], ["F", "4a", 0.2711, 0.8046, 0.1096]], "relaxed_in": "r²SCAN+rVV10", "starting_structure": "a measured one from the Crystallography Open Database"}, "ground_state": {"method": "r²SCAN+rVV10", "program": "dft", "energy_above_hull_meV_per_atom": 292, "magnetic_order": "none"}, "notes_on_the_results": {"notes": ["Electrons, whose edge lies at the zone-boundary point k = (0.5, 0, 0): 4.51 mₑ along a, 20.8 along b and 1600 along c, with a harmonic mean of 11.1. Their density-of-states mass, with all bands and valleys, is 9.81 mₑ. Two bands meet at the edge, to within 5 meV.", "Holes, whose edge lies at Γ: 1.30 mₑ along a, 35.9 along b and 740 along c, with a harmonic mean of 3.75. Their density-of-states mass, with all bands and valleys, is 7.38 mₑ. Two bands meet at the edge, to within 5 meV.", "The remaining notes are on the crystal's structure and ground state.", "Its volume ends 7% smaller than in the measured structure from which it began. The calculation leaves out thermal and zero-point expansion."], "on_the_method": {"known_error": "We have no test on crystals of molecules or on bands as narrow as its electrons' and holes', whose masses depend strongly on the functional, and whose real carriers often hop as small polarons."}}, "run_times": {"this_property": ["r²SCAN+rVV10 single point with band energies, 6 runs (80 atoms, 16 k-points): from 16 s (bands at 2 k-points) to 3.3 min (bands at 320 k-points) on 16 vCPUs, summing to 10 min.", "BoltzTraP2, band interpolation and Boltzmann transport (80 atoms, 8 bands, 200 irreducible k-points): 3 s on 4 vCPUs (Intel Xeon).", "Together these used 2.8 vCPU-hours."]}}